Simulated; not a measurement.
{"formula": "KNaAgPS4", "space_group": "I-4", "property": "effective masses", "method": {"name": "r²SCAN without spin–orbit coupling or phonons, as the bare bands' conductivity masses, averaged over each edge's carriers at 300 K", "program": "The DFT code and BoltzTraP2 26.3.1", "known_error": "In our tests against HSE06 with spin–orbit coupling, r²SCAN's mean masses were 8% off for the electrons of 12 semiconductors and 13% off for the holes of nine, which were mostly too light."}, "notes": ["A carrier's mass is the harmonic mean over directions.", "The distance to the next band is the least at one k-point, among the states within 0.1 eV of the edge.", "Coordinates of k are in the reciprocal axes of the conventional cell.", "The remaining notes are on the crystal's structure and ground state.", "r²SCAN puts Cu's and Ag's filled d levels too high, so such a compound's gap is typically 0.6 to 1.1 eV too narrow, and can close."], "caution": "Some of these results are doubtful; see the notes after them.", "values": {"electron_mass_mₑ": 1.2, "electron_masses_by_direction_mₑ": {"in the ab plane": 1.6, "along c": 0.77}, "electron_density_of_states_mass_mₑ": 1.3, "effective_density_of_conduction_states_at_300_K_per_cm3": 3.8e+19, "conduction_bottom_at": "zone-boundary point k = (0, 0, 1)", "distance_to_the_next_conduction_band_eV": 1.07, "hole_mass_mₑ": 1.4, "hole_masses_by_direction_mₑ": {"in the ab plane": 1.5, "along c": 1.3}, "hole_density_of_states_mass_mₑ": 1.3, "effective_density_of_valence_states_at_300_K_per_cm3": 3.9e+19, "valence_top_at": "zone-boundary point k = (0, 0, 1)", "distance_to_the_next_valence_band_eV": 0.62}, "structure": {"cell": {"a": 6.842, "c": 8.102}, "sites": [["K", "2a", 0, 0, 0], ["Na", "2c", 0, 0.5, 0.25], ["Ag", "2d", 0, 0.5, 0.75], ["P", "2b", 0, 0, 0.5], ["S", "8g", 0.1648, 0.1878, 0.6409]], "relaxed_in": "r²SCAN", "starting_structure": "a calculated one from the Open Quantum Materials Database"}, "ground_state": {"method": "r²SCAN", "program": "dft", "energy_above_hull_meV_per_atom": 0, "magnetic_order": "none"}, "notes_on_the_results": {"notes": ["HSE06 puts the conduction bottom at Γ, so the electrons' masses may differ from these."]}, "run_times": {"this_property": ["r²SCAN single point with band energies, 2 runs (8 atoms, 4×4×4 k-mesh): 7 s (bands at 46 k-points) and 17 s (bands at 145 k-points) on 4 vCPUs (AMD EPYC).", "r²SCAN single point with band energies, 3 runs (8 atoms, 4×4×4 k-mesh): from 9 s (bands at 199 k-points) to 11 s (bands at 320 k-points) on 16 vCPUs, summing to 31 s.", "BoltzTraP2, band interpolation and Boltzmann transport (8 atoms, 2 bands, 366 irreducible k-points): 4 s on 4 vCPUs (Intel Xeon).", "Together these used 10 vCPU-minutes."]}}